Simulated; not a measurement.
{"fragment": "WI", "formula": "WI", "face": "tetragonal WSi₂(112)", "about": "Part of a network of reactions for the thermal atomic layer deposition of WSi2 on itself. The slab was cut from the crystal at rev-vdW-DF2's lattice (a = 3.226, c = 7.858 Å), and is 8.4 Å thick, with its lowest 57% of atoms held and Si outermost. In rev-vdW-DF2 it had the lowest surface energy of 19 endings of 9 low-index faces that aren't polar, each in its smallest cell, at chemical potentials midway between those of the film's equilibria with its two neighbouring solids. In rev-vdW-DF2's tests of this slab with Cl, CO and an adatom, a finer k-mesh than the energies' moved an energy of adsorption by up to 0.005 eV (0.3%), a wider cell (where the site was the same) by 0.04 eV (2.4%), and more held layers by 0.09 eV (5.5%), where the percentages are of those energies' mean size. Its outer atoms shift off their symmetric places, in patterns that lie within 0.02 eV a cell of one another. The film is taken to be this form of the crystal, though it may grow in another, or be amorphous.", "method": "Plane-wave PAW DFT. rev-vdW-DF2 made the structures and vibrations, from starts that learned potentials proposed, and r²SCAN+rVV10, optB88-vdW and RPBE are single points on those structures. optB88-vdW is close kin to rev-vdW-DF2, so their agreement shows little, and RPBE has no dispersion, so it binds large fragments too weakly. A star marks what is adsorbed. Each fragment is alone in its cell on a clean face, where a film that grows is crowded and rough. Energies are electronic, with no zero-point energy unless they say so. The slab is W24Si60, with its lowest 48 atoms held, in a cell of 1.24 nm² by 25 Å, with a dipole correction. Its k-mesh is 2×2 shifted for structures and 3×3 for energies, which are extrapolated from a Gaussian smearing of 0.2 eV. Each energy had a search for lower electronic states. rev-vdW-DF2's also tested for a magnet, and the other methods have spin only where it found one. Free molecules and solids were relaxed in rev-vdW-DF2 too, in cells and meshes of their own, and each method has one cutoff for them and the slab. Atoms count as bonded within 1.22 times the sum of their covalent radii plus 0.1 Å, and hollows of different stacking aren't told apart. Wavenumbers are with the slab held still, so by the reduced mass the stretch of a bond to one of its atoms is too low, by up to about half where that atom is much the lighter.", "search": "The learned potential PET-MAD relaxed 40 starts, which were made by docking it at random sites. It then tried 16 changes to the lowest. Another learned potential relaxed 48 more starts. DFT relaxed 3 of the proposed structures.", "known_errors": ["Against 9 binding energies of H, O and small molecules on Ru, Rh and Ir, derived from measurements, the mean absolute error was 0.33 eV (29% of the mean size) in rev-vdW-DF2, 0.49 (43%) in r²SCAN+rVV10, 0.33 (29%) in optB88-vdW and 0.29 (25%) in RPBE. In rev-vdW-DF2, all of them were too strong. RPBE's error is mostly that of NH₃ and two alkanes, which it binds too weakly or not at all. In rev-vdW-DF2, 7 differences between them of over 0.2 eV (0.61 on average) were 25% off, and 100% had the right sign. So rev-vdW-DF2 missed our pass mark (0.2 eV and 25%, with differences under 50% off and 85% right in sign). Trends between faces are barely tested. No measured case had a halogen, a precursor or a large ligand, or was on Mo or a compound.", "In all 26 whole reactions that were checked against tabulated enthalpies (of metal halides, carbonyls and RuO₄), all four methods put the way from the gaseous precursor to the film too far uphill, by a mean 1.6 to 1.9 eV a molecule (47% to 57% of the mean size). Their spread doesn't show this error, and how it's shared among the steps is unknown.", "A random 75 early fragments were searched again, about three times as hard and from another seed. In rev-vdW-DF2 that found a state over 0.1 eV lower (3% of a mean formation energy) in 6 of them, by at most 0.8 eV. The larger ones among them had had about 50 to 65 starts on PET-MAD, where later ones have 112."], "formation_energy_eV": {"reaction": "W(solid) + HI(g) → WI* + 0.5 H2(g)", "rev-vdW-DF2": -1.17, "r²SCAN+rVV10": -1.3, "optB88-vdW": -1.24, "RPBE": -1.05, "range": "0.25 eV, 21% of their mean size (0.13 eV without RPBE)", "signs": "agree"}, "in_rev-vdW-DF2": {"bonded": "W to 5 Si and 2 W", "bonds_to_the_slab_Å": {"W1–Si(s)": [2.49, 2.5, 2.51, 2.57, 2.58], "W1–W(s)": [3.22, 3.23]}, "own_bonds_Å": {"W1–I2": 2.62}, "bader_charge_e": -0.06, "bader_charges_e": {"W1": 0.31, "I2": -0.37}, "work_function_eV": {"clean": 4.63, "with_it": 4.72}, "d_band_centre_of_the_bonded_atoms_when_clean_eV": -0.31, "largest_move_of_a_slab_atom_Å": 0.3, "wavenumbers_cm-1": "20 27 105 129 148 214", "poses_and_their_eV_above_it_on_the_structures_mesh": [["W to 5 Si and 2 W", 0.0], ["W to 4 Si and 1 W", 1.46]], "structure_Å": "W1 0.00 0.00 0.74; I2 -0.05 -0.06 3.35; Si(s) 0.02 0.02 -1.83; W(s) -0.76 2.46 -1.20; W(s) 2.47 -0.75 -1.20; Si(s) -1.59 -1.60 -0.51; Si(s) 1.60 1.59 -0.31; Si(s) -2.26 0.81 0.04; Si(s) 0.82 -2.26 0.04"}, "run_times": ["a search for a fragment's poses with the learned potential PET-MAD (86 atoms): 138 s on 16 vCPUs (AMD EPYC).", "relaxations with a learned potential, and not DFT (86 atoms): 6 s on one shared H100.", "rev-vdW-DF2 relaxation of a slab, 4 runs (84 to 86 atoms): 26 to 122 s each on 16 vCPUs (AMD EPYC).", "rev-vdW-DF2 single point on a slab, with a search for lower electronic states, 3 runs (84 to 86 atoms): 16 to 302 s each on 16 vCPUs (AMD EPYC, Intel Xeon).", "r²SCAN+rVV10 single point on a slab, with a search for lower electronic states, 2 runs (84 to 86 atoms): 82 to 121 s each on 16 vCPUs (AMD EPYC).", "optB88-vdW single point on a slab, with a search for lower electronic states, 2 runs (84 to 86 atoms): 29 to 118 s each on 16 vCPUs (AMD EPYC, Intel Xeon).", "RPBE single point on a slab, with a search for lower electronic states, 2 runs (84 to 86 atoms): 19 to 41 s each on 16 vCPUs (AMD EPYC, Intel Xeon).", "rev-vdW-DF2 force constants of an adsorbate by finite differences in the DFT code (86 atoms): 443 s on 16 vCPUs (Intel Xeon)."]}